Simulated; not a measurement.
{"formula": "Ti5TaC6", "space_group": "C2/m", "property": "Bader charges", "method": {"name": "r²SCAN, with Bader's analysis of the density", "program": "our DFT code", "known_error": "In our tests on over 100 crystals, our DFT code's and VASP's mean charges of an element differed by 0.01 e in the median, and by about 0.3 e at most, in perchlorates, where our DFT code's match a calculation with all the electrons."}, "notes": ["A Bader charge is not an oxidation state: in a salt it's usually smaller, and in an alloy it also counts how the atoms share the space.", "Our own script averages the atoms' charges, and gives any maximum of the density on a bond between two like atoms of a non-metal or metalloid to those atoms.", "Electrons between the atoms, as in an electride, count as an atom's unless the density has a maximum there.", "The values leave out spin–orbit coupling."], "structure": {"cell": {"a": 5.331, "b": 9.233, "c": 5.331, "beta": 109.47}, "sites": [["Ti", "2a", 0, 0, 0], ["Ti", "4g", 0, 0.3323, 0], ["Ti", "4h", 0, 0.1664, 0.5], ["Ta", "2d", 0, 0.5, 0.5], ["C", "4i", 0.2488, 0, 0.7506], ["C", "8j", 0.2489, 0.1673, 0.2487]], "relaxed_in": "r²SCAN", "starting_structure": "a calculated one from the Alexandria database"}, "values": {"mean_charges_e": {"Ti": 1.79, "Ta": 2.08, "C": -1.84}, "mean_basin_volumes_Å3": {"Ti": 7.8, "Ta": 10.4, "C": 12.4}}, "ground_state": {"method": "r²SCAN", "program": "our DFT code", "energy_above_hull_meV_per_atom": 0, "magnetic_order": "none"}, "run_times": {"this_property": ["Our DFT code, r²SCAN single point with Bader charges (12 atoms, 768 k-points): 10 s on 16 vCPUs (AMD EPYC)."]}}